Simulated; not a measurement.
{"formula": "HgCl2", "space_group": "Pnma", "property": "an insulator's quasiparticle gap, as photoemission measures it", "method": {"name": "G₀W₀, starting from the crystal as relaxed in r²SCAN+rVV10", "program": "dft", "settings": {"start": "r²SCAN"}, "as_run": ["G₀W₀ from r²SCAN, by the DFT code, on the structure that r²SCAN+rVV10 relaxed in the DFT code, with the screening's full dependence on frequency and without spin–orbit coupling or phonons."], "by_quantity": ["band gap, least direct gap: G₀W₀ from r²SCAN"], "in_general": "One step of many-body perturbation theory corrects a starting functional's band edges for screened exchange and correlation. Excitons, phonons and spin–orbit coupling, which usually lower absorption edges, are left out. Started from r²SCAN it averaged 0.1 eV above 24 simple solids' measured gaps, and started from HSE06 0.3, scattering by 0.2. From r²SCAN, shallow filled d levels left gaps too narrow, by 1.4 eV in CuCl and 0.5 in ZnO, probably partly because our basis is incomplete. The DFT code calculates the quasiparticle levels. Our own scripts extrapolate them in plane waves and k-points, interpolate the corrections onto the crystal's denser bands, and for heavy atoms may estimate spin–orbit coupling from its effect in r²SCAN."}, "notes": ["G₀W₀ from r²SCAN, by the DFT code, on the structure that r²SCAN+rVV10 relaxed in the DFT code, with the screening's full dependence on frequency and without spin–orbit coupling or phonons."], "structure": {"cell": {"a": 12.642, "b": 5.863, "c": 4.269}, "sites": [["Hg", "4c", 0.1249, 0.25, 0.0462], ["Cl", "4c", 0.2676, 0.25, 0.3831], ["Cl", "4c", 0.4833, 0.25, 0.7941]], "relaxed_in": "r²SCAN+rVV10", "starting_structure": "a measured one from the Crystallography Open Database"}, "values": {"band_gap_by_G₀W₀_from_r²SCAN_in_eV": 5.17, "least_direct_gap_by_G₀W₀_from_r²SCAN_in_eV": 5.17, "excess_of_the_least_direct_gap_over_the_band_gap_by_G₀W₀_from_r²SCAN_in_eV": 0}, "notes_on_the_results": {"notes": ["Band gap by G₀W₀: 5.17 eV, direct, at Γ.", "In r²SCAN without rVV10, G₀W₀'s two edge states lie 3.20 eV apart. With bare exact exchange in place of r²SCAN's exchange and correlation they would lie 11.3 eV apart, so screening takes back 6.1 eV. The quasiparticles' weights Z are 0.77 at the top and 0.82 at the bottom.", "Convergence: 18 k-points, with the screening and the empty bands cut off at 100 eV, give an unconverged 5.06 eV. Extrapolating the mesh, from 8 and 18 points, changes that by 0.00 eV. Extrapolating the basis, by runs with harder PAW files and cutoffs of up to 260 eV on a coarser mesh, and by a remainder that is fitted to higher cutoffs in small cells, changes it by +0.10 eV. The numerical error is about ±0.06 eV, mostly from the basis."], "on_the_method": {"caveats": ["The numerical error is about ±0.06 eV, mostly from the basis."], "uncertainty_of_the_calculation": {"band gap": "0.06 eV"}}}, "run_times": {"this_calculation": ["G₀W₀@r²SCAN quasiparticle energies with their ground state, 3 runs (12 atoms): from 2.3 min (4 k-points, 787 bands, 100 eV screening cutoff) to 7.2 min (8 k-points, 787 bands, 100 eV screening cutoff) on 4 vCPUs, summing to 14 min.", "G₀W₀@r²SCAN quasiparticle energies with their ground state, 2 runs (12 atoms): 2.6 min (18 k-points, 787 bands, 100 eV screening cutoff) and 3.2 min (4 k-points, 1,591 bands, 165 eV screening cutoff) on 16 vCPUs (AMD EPYC).", "G₀W₀@r²SCAN quasiparticle energies with their ground state (12 atoms, 4 k-points, 3,081 bands, 260 eV screening cutoff): 10 min on 60 vCPUs (AMD EPYC).", "r²SCAN+rVV10 single point with band energies (12 atoms, 32 k-points, bands at 8 k-points): 15 s on 4 vCPUs (Intel Xeon).", "r²SCAN single point, 2 runs (12 atoms): 5 s (32 k-points) and 15 s (150 k-points) on 4 vCPUs.", "r²SCAN single point with band energies (12 atoms, 32 k-points, bands at 72 k-points): 7 s on 16 vCPUs (AMD EPYC).", "r²SCAN single point with band energies (12 atoms, 32 k-points, bands at 4 k-points): 10 s on 4 vCPUs (Intel Xeon).", "r²SCAN+SOC single point with band energies (12 atoms, 32 k-points, with a search for the band edges over many further k-points): 96 s on 16 vCPUs (AMD EPYC).", "Together these used 13 vCPU-hours."]}}